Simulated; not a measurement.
{"formula": "YTaO4", "space_group": "P2/c", "property": "the gap and the moments in HISS, a hybrid with two range separations", "method": {"name": "a middle-range hybrid, starting from the crystal as relaxed in r²SCAN", "program": "dft", "run_in": "HISS", "in_general": "HISS has exact exchange only at middle range (Lucero et al., 2012). Spin–orbit coupling and zero-point motion are left out. Allowing for those, in our tests it usually beat HSE06 in main-group semiconductors above 1.5 eV (tetrahedral ones mostly within 0.3), copper and silver halides, and wide-gap ionic crystals, though there it stays too narrow. Narrower gaps were too wide, and transition-metal oxides' by up to 3 eV. The DFT code gives the levels and the moments, and our own scripts find the band edges among them.", "caveats": ["The authors of HISS fitted its three parameters partly to the band gaps of a small set of solids, and this crystal may have been among them."]}, "notes": ["The DFT code calculated the crystal as relaxed in r²SCAN, with no atom moved, in HISS, which has exact exchange only at middle range, on PBE: at most 36%, where two electrons are 0.8 Å apart, and none where they meet or are far apart."], "structure": {"cell": {"a": 5.115, "b": 5.459, "c": 5.305, "beta": 96.46}, "sites": [["Y", "2e", 0, 0.234, 0.25], ["Ta", "2f", 0.5, 0.6947, 0.25], ["O", "4g", 0.2512, 0.0841, 0.5994], ["O", "4g", 0.2683, 0.4367, 0.9925]], "relaxed_in": "r²SCAN", "starting_structure": "a measured one from the Crystallography Open Database"}, "values": {"band_gap_by_HISS_in_eV": 6.53, "excess_of_the_least_direct_gap_over_the_band_gap_by_HISS_in_eV": 0.43}, "notes_on_the_results": {"notes": ["Band gap (HISS): 6.53 eV, indirect, from Γ to a point near k = (0.34, 0.5, 0.36). The least direct gap is 6.96 eV, at a point near k = (0.27, 0.29, 0.29). r²SCAN's own gap is 4.59 eV, and its least direct gap is 4.98 eV. Here k is in the reciprocal axes of the conventional cell."]}, "run_times": {"this_calculation": ["HISS single point with band energies (12 atoms, 40 k-points, bands at 8 k-points): 45 s on 16 vCPUs (AMD EPYC)."]}}